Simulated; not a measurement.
{"step": "RhCp(CO)2* + O* → RhCp(CO)* + CO2*", "abbreviations": {"Cp": "cyclopentadienyl, C5H5"}, "face": "Rh(211)", "about": "Part of a network of reactions for the thermal atomic layer deposition of Rh on itself. The slab was cut from the crystal at rev-vdW-DF2's lattice (a = 3.811 Å), and is 8.4 Å thick, with its lowest 50% of atoms held. It has (111) terraces three atoms wide, between (100) steps. In rev-vdW-DF2's tests of this slab with Cl, CO and an adatom, a finer k-mesh than the energies' moved an energy of adsorption by up to 0.02 eV (1.3%), a wider cell (where the site was the same) by 0.006 eV (0.4%), and more held layers by 0.03 eV (1.7%), where the percentages are of those energies' mean size. The clean slab has no moment in rev-vdW-DF2, but r²SCAN+rVV10 has a magnetic state that is 2 meV an atom lower, which isn't used.", "method": "Plane-wave PAW DFT in our DFT code. rev-vdW-DF2 made the structures and vibrations, from starts that learned potentials proposed, and r²SCAN+rVV10, optB88-vdW and RPBE are single points on those structures. optB88-vdW is close kin to rev-vdW-DF2, so their agreement shows little, and RPBE has no dispersion, so it binds large fragments too weakly. A star marks what is adsorbed. Each fragment is alone in its cell on a clean face, where a film that grows is crowded and rough. Energies are electronic, with no zero-point energy unless they say so. The slab is Rh120, with its lowest 60 atoms held, in a cell of 1.78 nm² by 25 Å, with a dipole correction. Its k-mesh is 2×2 shifted for structures and 2×2 shifted for energies, which are extrapolated from a Gaussian smearing of 0.2 eV. Each energy had a search for lower electronic states. rev-vdW-DF2's also tested for a magnet, and the other methods have spin only where it found one. Wavenumbers are with the slab held still, so by the reduced mass the stretch of a bond to one of its atoms is too low, by up to about half where that atom is much the lighter. Reactants and products are each at their lowest found, and apart, from runs that aren't among those timed here. For a metal complex that any cycle doses, a whole silane, H2, O2, O3 and N2O, that is only among the forms in which it lands from the gas. Atoms count as bonded within 1.22 times the sum of their covalent radii plus 0.1 Å, and hollows of different stacking aren't told apart.", "search": "The learned potential PET-MAD began 18 scans and 40 guesses with the bonds half made, and refined the lowest, which it also tried at 24 other places. Another learned potential climbed from 32 copies of the lowest tops. A second search began from a low pose of RhCp(CO)2* that DFT had relaxed. DFT tried 1 of the lowest paths, and a lower one may exist. Moves between sites and conformers are taken to be faster than the step. One calculator jumped between all these structures, which is the likely cause of any warning on its trajectory's energy.", "known_errors": ["Against 15 barriers of small molecules on Ru, Rh, Ir and NiAl, derived from measurements (three are those of functionals that match molecular beams, one of them RPBE), the mean absolute error was 0.41 eV (46% of the mean size) in rev-vdW-DF2, 0.50 (55%) in r²SCAN+rVV10, 0.35 (39%) in optB88-vdW and 0.16 (18%) in RPBE. On average rev-vdW-DF2 put the 7 from the gas 0.56 eV (77%) too low, the 5 splittings on the surface 0.29 eV (31%) too low and the 3 recombinations 0.28 eV (22%) too high. In rev-vdW-DF2, 29 differences between them of over 0.2 eV (0.87 on average) were 58% off, and 86% had the right sign. So rev-vdW-DF2 missed our pass mark (0.2 eV and 25%, with differences under 50% off and 85% right in sign). RPBE met it. Trends between faces are barely tested. No measured case had a halogen, a precursor or a large ligand, or was on Mo or a silicide.", "In all 26 whole reactions that were checked against tabulated enthalpies (of metal halides, carbonyls and RuO₄), all four methods put the way from the gaseous precursor to the film too far uphill, by a mean 1.6 to 1.9 eV a molecule (47% to 57% of the mean size). Their spread doesn't show this error, and how it's shared among the steps is unknown.", "A random 162 steps were searched again on PET-MAD alone, about three times as hard and from another seed. In rev-vdW-DF2 its top was over 0.1 eV lower (about 14% of a typical barrier) in 24, and that much higher in 11. Only 10 of the lower ones were converged saddles that lead to the products, and those were at most 0.5 eV lower.", "As a test of the program alone, VASP made r²SCAN+rVV10 single points on the same structures for 1099 steps of smaller fragments without spin. Its barriers differed from our DFT code's by a mean 0.004 eV (0.6% of their mean size), and by at most 0.03."], "outcome": "The top is a saddle that was converged on DFT's forces, with a negative curvature along its mode. DFT relaxations from its two sides gave the structures before and after it. Those could stop at 0.05 eV/Å, so either may be a shelf and no true minimum. It's the highest point of a path of several stages, not all of which DFT followed.", "top_above_the_reactants_eV": {"rev-vdW-DF2": 1.56, "r²SCAN+rVV10": 1.59, "optB88-vdW": 1.59, "RPBE": 2.01, "range": "0.45 eV, 27% of their mean size (0.03 eV without RPBE)"}, "reaction_energy_eV": {"rev-vdW-DF2": 0.33, "r²SCAN+rVV10": 0.14, "optB88-vdW": 0.38, "RPBE": 0.66, "range": "0.52 eV, 138% of their mean size (0.24 eV without RPBE)", "signs": "agree"}, "rates": {"about": "By transition-state theory, at kT/h over the highest in free energy of the top and the two sides, with no tunnelling, diffusion or count of equivalent paths. Where two fragments meet, a constant is per site, and is to be multiplied by both coverages. The adsorbate's atoms vibrate harmonically on a rigid slab, with imaginary modes and those under 50 cm⁻¹ raised to that, which understates the entropy of what is loosely bound.", "°C": [200, 300, 400], "forward": {"rev-vdW-DF2_zero_point_change_to_the_top_eV": -0.07, "rev-vdW-DF2_prefactor_over_the_top_at_300_°C_per_s": "2.1e+12", "log10_rate_constant_per_s": {"rev-vdW-DF2": [-3.6, -0.8, 1.2], "r²SCAN+rVV10": [-3.9, -1.0, 1.0], "optB88-vdW": [-3.9, -1.1, 1.0], "RPBE": [-8.4, -4.7, -2.2], "range": [4.8, 3.9, 3.4], "range_without_RPBE": [0.3, 0.3, 0.2]}}, "backward": {"rev-vdW-DF2_zero_point_change_to_the_top_eV": -0.14, "rev-vdW-DF2_prefactor_over_the_top_at_300_°C_per_s": "1.6e+13", "log10_rate_constant_per_s": {"rev-vdW-DF2": [1.4, 3.6, 5.1], "r²SCAN+rVV10": [-0.9, 1.7, 3.5], "optB88-vdW": [1.6, 3.7, 5.2], "RPBE": [0.2, 2.5, 4.2], "range": [2.5, 2.0, 1.7], "range_without_RPBE": [2.5, 2.0, 1.7]}}}, "in_rev-vdW-DF2": {"apart": {"RhCp(CO)2*": "Rh to 5 Rh; C to 1 Rh (×7)", "O*": "O to 2 Rh", "RhCp(CO)*": "Rh to 5 Rh; C to 1 Rh (×5)", "CO2*": "O to 1 Rh; C to 3 Rh; O to 2 Rh"}, "along_the_path": {"before": {"eV_against_the_top_on_the_structures_mesh": -0.92, "parting_Rh1–C12_Å": 2.12, "forming_C12–O16_Å": 3.38, "bonded": "Rh to 5 Rh; C to 1 Rh (×5); C to 2 Rh; O to 2 Rh"}, "top": {"eV_against_the_top_on_the_structures_mesh": 0.0, "parting_Rh1–C12_Å": 2.9, "forming_C12–O16_Å": 1.82, "bonded": "Rh to 5 Rh; C to 1 Rh (×5); C to 2 Rh; O to 2 Rh"}, "after": {"eV_against_the_top_on_the_structures_mesh": -0.66, "parting_Rh1–C12_Å": 2.73, "forming_C12–O16_Å": 1.32, "bonded": "Rh to 5 Rh; C to 1 Rh (×5); C to 2 Rh; O to 2 Rh"}}, "at_the_top": {"bonds_to_the_slab_Å": {"Rh1–Rh(s)": [2.63, 2.66, 2.67, 2.69, 2.69], "C4–Rh(s)": [2.24], "C6–Rh(s)": [2.05], "C8–Rh(s)": [2.24], "C10–Rh(s)": [2.16], "C12–Rh(s)": [2.01, 2.13], "C14–Rh(s)": [1.96], "O16–Rh(s)": [1.92, 2.08]}, "own_bonds_Å": {"Rh1–C2": 2.09, "C2–C4": 1.47, "C4–C6": 1.48, "C6–C8": 1.48, "C2–C10": 1.49, "C8–C10": 1.48, "C12–O13": 1.19, "Rh1–C14": 2.03, "C14–O15": 1.18}, "bader_charge_e": -1.08, "bader_charges_e": {"Rh1": 0.26, "C2": -0.1, "C4": -0.1, "C6": -0.1, "C8": -0.09, "C10": -0.09, "C12": 0.94, "O13": -1.1, "C14": 0.8, "O15": -1.07, "O16": -0.72}, "work_function_eV": {"clean": 5.14, "with_it": 5.25}, "d_band_centre_of_the_bonded_atoms_when_clean_eV": -1.74, "largest_move_of_a_slab_atom_Å": 0.2, "wavenumbers_cm-1": "418i 30 87 107 127 139 152 160 164 191 212 236 290 290 318 339 351 357 384 386 415 543 550 577 686 738 745 763 779 879 882 902 931 938 1008 1012 1190 1208 1214 1272 1287 1691 1813 2897 2932 2948 2968 3033", "structure_Å": "Rh1 0.00 0.00 0.84; C2 0.67 -1.74 1.80; H3 0.92 -1.07 2.64; C4 -0.56 -2.53 1.87; H5 -1.30 -2.31 2.65; C6 -0.23 -3.93 1.56; H7 -0.54 -4.72 2.27; C8 1.16 -3.95 1.05; H9 1.77 -4.84 1.27; C10 1.76 -2.61 1.28; H11 2.71 -2.57 1.85; C12 2.63 1.13 1.25; O13 2.03 1.31 2.26; C14 -1.47 1.02 1.79; O15 -1.54 1.46 2.89; O16 4.38 0.72 1.50; Rh(s) -0.19 1.31 -1.43; Rh(s) 0.35 -1.36 -1.42; Rh(s) 2.21 0.40 -0.58; Rh(s) -2.43 0.86 0.09; Rh(s) -1.79 -1.88 0.11; Rh(s) -1.41 -4.50 -0.01; Rh(s) 0.90 -4.03 -1.17; Rh(s) 2.74 -2.24 -0.60; Rh(s) 4.07 2.22 0.10; Rh(s) 4.71 -0.53 0.08"}}, "notes": ["Whatever has over nine atoms other than H is in a wider cell than the rest. Each energy is taken against its own cell's clean slab."], "doubts": ["Some of these results are doubtful; see the notes after them."], "notes_on_the_results": {"doubts": ["RhCp(CO)2* is 0.55 eV higher in rev-vdW-DF2 in the lowest pose found with no bond past the usual limit.", "RhCp(CO)* has a ring that lies on the slab, and holds its Rh by only one carbon, so it's well on the way to splitting."]}, "run_times": ["a search for a fragment's poses with the learned potential PET-MAD (135 atoms): 2,460 s on 16 vCPUs (AMD EPYC).", "a search for a step's saddles with the learned potential PET-MAD, 2 runs (136 atoms): 3,726 to 7,309 s each on 16 vCPUs (AMD EPYC, Intel Xeon).", "rev-vdW-DF2 search for a saddle and its ends in our DFT code, with the learned potential PET-MAD choosing the steps, 3 runs (136 atoms): 1,794 to 14,703 s each on 16 vCPUs (AMD EPYC, Intel Xeon).", "rev-vdW-DF2 relaxation of a slab in our DFT code (120 atoms): 124 s on 16 vCPUs (AMD EPYC).", "rev-vdW-DF2 single point on a slab in our DFT code, with a search for lower electronic states, 3 runs (120 to 136 atoms): 351 to 1,038 s each on 16 vCPUs (Intel Xeon).", "r²SCAN+rVV10 single point on a slab in our DFT code, with a search for lower electronic states, 2 runs (120 to 136 atoms): 295 to 316 s each on 16 vCPUs (AMD EPYC).", "optB88-vdW single point on a slab in our DFT code, with a search for lower electronic states, 2 runs (120 to 136 atoms): 85 to 107 s each on 16 vCPUs (AMD EPYC).", "RPBE single point on a slab in our DFT code, with a search for lower electronic states, 2 runs (120 to 136 atoms): 159 to 174 s each on 16 vCPUs (Intel Xeon).", "searches for saddles and their ends with a learned potential, and not DFT (136 atoms): 34 s on one shared H100.", "rev-vdW-DF2 force constants of an adsorbate by finite differences in our DFT code, 3 runs (136 atoms): 1,867 to 5,692 s each on 16 vCPUs (Intel Xeon)."]}